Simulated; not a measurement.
{"formula": "V6W5Mo", "space_group": "Immm", "property": "optical response and colour of a metal", "method": {"name": "r²SCAN", "program": "dft", "known_error": "In our tests on 21 metals, its reflectance near 633 nm missed the measured one by 4 percentage points in the median, but by 19 to 28 in copper, TiN and AuAl₂, and in an earlier test by 38 in VN."}, "notes": ["The spectrum is that of independent particles, without local fields or spin–orbit coupling. The free electrons' damping isn't calculated, but taken as 0.1 eV. The transitions between bands are smeared by 0.1 eV, and their lifetimes, which would smooth peaks and dips, are left out.", "A reflectance is a flat surface's at normal incidence, and the colour is that of its mirror reflection in daylight. They and ε are means over polarisations. The film is free-standing and has that mean ε, and the sunlight is AM1.5G. The sphere is far smaller than the wavelength, and a value for a range is a mean over photon energy.", "The lowest plasmon is taken as the first energy at which ε₁ rises through zero with an ε₂ under 2, or under 5 if that zero is sharp. The strongest peak of energy loss can lie far higher. Over 8 eV ε₁ often grazes zero, so the plasmon can be many eV wide, and another zero could have counted. Its energy hasn't been tested against measurement."], "structure": {"cell": {"a": 4.337, "b": 6.123, "c": 13.004}, "sites": [["V", "4g", 0, 0.2512, 0], ["V", "8l", 0, 0.2494, 0.3337], ["W", "2b", 0, 0.5, 0.5], ["W", "4i", 0, 0, 0.1664], ["W", "4j", 0.5, 0, 0.3324], ["Mo", "2c", 0.5, 0.5, 0]], "relaxed_in": "r²SCAN", "starting_structure": "a calculated one from the Alexandria database"}, "values": {"unscreened_plasma_energy_of_free_electrons_eV": 7.33, "least_unscreened_plasma_energy_over_polarisations_eV": 7.14, "polarisation_of_plasmon_and_onset": "none, as they are those of the mean ε", "lowest_plasmon_eV": 11.83, "interband_onset_eV": null, "reflectance_percent": {"450 nm": 56, "550 nm": 56, "633 nm": 57, "650 nm": 56}, "permittivity_at_633_nm": {"ε1": 1.4, "ε2": 26}, "interband_ε2": {"0.5 eV": 35, "0.75 eV": 27, "1 eV": 27, "1.25 eV": 24, "1.5 eV": 25, "2 eV": 25, "3 eV": 21, "5 eV": 21}, "colour_CIELAB": {"L*": 80, "a*": 0, "b*": 1, "C*": 1}, "sunlight_absorbed_by_an_opaque_piece_percent": 35, "daylight_through_a_10_nm_film_percent": 17, "width_of_hyperbolic_range_eV": 0.0, "absorption_of_a_small_sphere_in_water_um2_per_um3": {"400 to 700 nm": 11, "700 to 1350 nm": 4.7}, "mean_interband_ε2_from_800_to_2500_nm": 26}, "ground_state": {"method": "r²SCAN", "program": "dft", "energy_above_hull_meV_per_atom": 5, "magnetic_order": "none"}, "notes_on_the_results": {"notes": ["The free electrons' plasma energy is 7.33 eV (7.1 along a, 7.7 along b and 7.2 along c). The mean ε₁ first rises through zero at 1.82 eV, but with an ε₂ of 24 that is too damped to count as a plasmon. The lowest zero that is sharp, or has little loss, is the plasmon at 11.83 eV.", "Up to 8 eV, the mean ε₂ of the transitions between bands has a local peak of 26 at 4.8 eV. It is already over 1 at 0.3 eV, the lowest energy that is looked at, so no onset is given. A clear window, in which it stays under 1 just above the plasmon, is looked for only where the plasmon lies under 5 eV.", "Between 0.5 and 5 eV, a small sphere of it in water absorbs with its most prominent peak at 4.41 eV, where its cross-section for each volume is 28 μm² per μm³ and ε is −1.5 + 17i for the polarisation that absorbs most. The sphere's plasmon needs ε₁ near −3.5 and a small ε₂."]}, "run_times": {"this_property": ["r²SCAN single point with independent-particle optics (12 atoms, 360 k-points, 180-point k-mesh for the optics, 198 bands, k·p interpolation between the k-points): 4.3 min on 4 vCPUs (AMD EPYC)."]}}